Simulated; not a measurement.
{"formula": "Gd3NbO7", "space_group": "P-1", "property": "phonon spectrum", "method": {"name": "harmonic phonons by finite displacements in r²SCAN", "program": "The DFT code for the forces and phonopy 4.13 for the interpolation, with our own scripts for the force constants and sums", "known_error": "In our tests of r²SCAN on magnetic insulators, mostly with a U, the highest optical frequency at Γ, without any longitudinal shift, was typically 1% from the measured one and at worst 35% (17 crystals), and the entropy, which lacks the spins' part, up to 22% too low (4)."}, "notes": ["The force constants are from frozen waves at 8 distinct wavevectors, on a superlattice that is at least 12 Å across.", "Its magnetic state has less symmetry than its space group, as has any distortion that comes with it, which can split modes, and where it makes two kinds of one named point, the softer is listed.", "The LO–TO splitting is from Born charges and ε∞ found by perturbation theory with PBEsol, on the crystal as relaxed in PBEsol, so the longitudinal modes and the highest frequency are less sure than the rest.", "The sums over the modes are given whether or not the crystal survives to each temperature, and leave out anharmonicity, thermal expansion and the spins' part.", "The forces are those of its calculated ferrimagnetic order at 0 K.", "An instability between the calculated wavevectors could be missed, as could a weak one to a uniform strain.", "The Debye temperature is that of a Debye spectrum with the same mean frequency, and can lie far from the usual one, which rests on the sound waves.", "The dispersion's lines are in the reciprocal axes of the conventional cell, and run from Γ up to the wave that doubles the primitive cell. A point with * is interpolated, which is least sure for the lowest branches, and can make a real mode imaginary. At ζ = 0 the longitudinal modes have their shift for that direction.", "Wavevectors q are in the reciprocal axes of the conventional cell.", "The remaining notes are on the crystal's structure and ground state.", "In a wide-gap oxide of Ti, V, Nb, Ta, Mo or W, the gap in r²SCAN is typically 0 to 15% below the measured edge of absorption, by our tests.", "r²SCAN can choose the wrong magnetic order, or give one to a crystal that really has none."], "caution": "The crystal's structure or ground state is in some doubt; see the notes after the results.", "values": {"has_imaginary_modes": false, "highest_frequency_cm-1": 850, "optical_frequencies_at_gamma_cm-1": [61, 68, 85, 89, 96, 100, 103, 114, 118, 123, 128, 130, 141, 144, 161, 170, 174, 181, 191, 199, 200, 204, 221, 236, 237, 258, 271, 273, 280, 290, 291, 300, 317, 326, 328, 339, 344, 347, 352, 363, 370, 374, 381, 404, 413, 426, 433, 437, 450, 461, 490, 496, 502, 517, 543, 546, 553, 596, 608, 618, 628, 730, 850], "frequencies_at_zone_boundary_cm-1": {"q = (1/2, 1/2, 1/2)": [38, 54, 81, 84, 94, 96, 97, 102, 108, 108, 111, 115, 118, 123, 126, 128, 150, 160, 178, 186, 191, 198, 208, 211, 214, 217, 220, 246, 273, 276, 278, 288, 289, 303, 307, 313, 328, 335, 338, 345, 350, 352, 360, 372, 379, 398, 399, 405, 425, 432, 446, 450, 500, 501, 521, 521, 547, 566, 574, 576, 592, 598, 659, 662, 804, 807], "q = (0, 1/2, 1/2)": [47, 62, 82, 82, 86, 87, 96, 98, 100, 102, 114, 118, 123, 127, 142, 148, 153, 156, 175, 178, 194, 198, 205, 209, 217, 222, 224, 250, 262, 270, 277, 281, 298, 306, 316, 318, 321, 334, 338, 349, 353, 359, 368, 375, 390, 393, 401, 418, 424, 430, 454, 459, 480, 495, 505, 505, 536, 541, 575, 583, 597, 625, 649, 653, 805, 809], "q = (0, 1/2, 0)": [52, 55, 64, 72, 77, 85, 89, 93, 104, 109, 111, 119, 125, 127, 137, 142, 149, 155, 166, 177, 181, 194, 195, 210, 224, 228, 237, 245, 251, 264, 277, 279, 285, 290, 306, 312, 325, 327, 347, 349, 356, 362, 368, 381, 390, 402, 416, 426, 426, 438, 451, 462, 466, 500, 507, 509, 531, 542, 555, 593, 610, 618, 631, 656, 730, 850], "q = (1/2, 0, 0)": [52, 64, 68, 72, 79, 85, 96, 102, 104, 108, 111, 113, 114, 115, 128, 134, 147, 147, 164, 176, 185, 192, 192, 195, 216, 225, 230, 234, 259, 274, 278, 287, 297, 302, 314, 317, 318, 328, 339, 345, 363, 365, 367, 374, 376, 382, 403, 411, 430, 439, 448, 472, 480, 499, 509, 516, 539, 571, 571, 582, 582, 605, 609, 712, 727, 848], "q = (0, 0, 1/2)": [60, 62, 65, 66, 79, 89, 96, 96, 107, 109, 113, 115, 126, 138, 144, 148, 158, 165, 178, 189, 191, 193, 198, 200, 210, 220, 230, 246, 262, 274, 277, 292, 296, 303, 308, 321, 328, 329, 343, 348, 350, 355, 370, 374, 387, 390, 404, 416, 428, 433, 448, 454, 487, 492, 495, 512, 530, 538, 564, 565, 602, 617, 653, 656, 814, 815], "q = (1/2, 1/2, 0)": [61, 63, 78, 81, 82, 85, 91, 104, 104, 110, 111, 112, 113, 117, 121, 128, 137, 166, 171, 180, 185, 190, 195, 203, 221, 230, 234, 239, 243, 267, 271, 275, 292, 296, 307, 310, 327, 334, 340, 354, 355, 362, 366, 372, 379, 391, 408, 419, 427, 435, 442, 476, 499, 504, 507, 513, 532, 573, 573, 585, 598, 601, 609, 704, 725, 848], "q = (1/2, 0, 1/2)": [69, 71, 74, 82, 85, 86, 94, 101, 105, 108, 115, 118, 127, 130, 132, 141, 156, 164, 180, 181, 190, 195, 201, 201, 208, 212, 238, 255, 276, 277, 280, 286, 292, 297, 308, 314, 317, 328, 332, 332, 351, 357, 367, 374, 393, 394, 401, 404, 421, 430, 438, 444, 491, 501, 514, 521, 545, 564, 574, 580, 599, 603, 655, 655, 807, 810]}, "dispersion_cm-1": {"(ζ, 0, 0)": {"ζ = 0": [0, 0, 0, 61, 68, 85, 89, 96, 101, 104, 114, 118, 123, 128, 131, 142, 144, 161, 171, 174, 181, 194, 200, 201, 210, 235, 236, 237, 258, 272, 278, 280, 291, 300, 307, 317, 326, 332, 344, 347, 351, 353, 363, 374, 381, 402, 413, 426, 432, 437, 444, 461, 479, 496, 497, 517, 530, 544, 553, 582, 596, 618, 628, 674, 730, 850], "ζ = 1/4*": [39, 42, 60, 71, 76, 88, 93, 95, 102, 105, 109, 113, 117, 120, 130, 133, 140, 162, 168, 176, 183, 188, 199, 206, 209, 228, 231, 239, 257, 272, 278, 284, 295, 302, 308, 316, 318, 333, 343, 348, 351, 360, 368, 370, 382, 394, 401, 422, 434, 436, 446, 466, 481, 494, 509, 515, 534, 552, 561, 581, 594, 612, 618, 692, 731, 849], "ζ = 1/2": [52, 64, 68, 72, 79, 85, 96, 102, 104, 108, 111, 113, 114, 115, 128, 134, 147, 147, 164, 176, 185, 192, 192, 195, 216, 225, 230, 234, 259, 274, 278, 287, 297, 302, 314, 317, 318, 328, 339, 345, 363, 365, 367, 374, 376, 382, 403, 411, 430, 439, 448, 472, 480, 499, 509, 516, 539, 571, 571, 582, 582, 605, 609, 712, 727, 848]}, "(0, ζ, 0)": {"ζ = 0": [0, 0, 0, 61, 74, 85, 89, 96, 101, 104, 114, 118, 123, 128, 141, 144, 146, 166, 174, 181, 188, 191, 200, 200, 209, 221, 236, 247, 258, 272, 273, 280, 291, 292, 314, 325, 326, 339, 342, 347, 352, 363, 369, 374, 381, 401, 413, 418, 426, 437, 450, 461, 487, 496, 502, 517, 524, 545, 553, 596, 606, 618, 628, 640, 730, 850], "ζ = 1/4*": [37, 40, 59, 67, 73, 79, 87, 95, 100, 105, 110, 123, 125, 129, 133, 137, 154, 167, 169, 176, 180, 189, 203, 208, 220, 225, 227, 245, 255, 272, 275, 282, 286, 292, 309, 321, 324, 333, 343, 347, 353, 363, 370, 380, 387, 404, 414, 418, 431, 433, 451, 460, 477, 497, 503, 512, 533, 536, 560, 595, 606, 619, 629, 648, 730, 850], "ζ = 1/2": [52, 55, 64, 72, 77, 85, 89, 93, 104, 109, 111, 119, 125, 127, 137, 142, 149, 155, 166, 177, 181, 194, 195, 210, 224, 228, 237, 245, 251, 264, 277, 279, 285, 290, 306, 312, 325, 327, 347, 349, 356, 362, 368, 381, 390, 402, 416, 426, 426, 438, 451, 462, 466, 500, 507, 509, 531, 542, 555, 593, 610, 618, 631, 656, 730, 850]}, "(0, 0, ζ)": {"ζ = 0": [0, 0, 0, 64, 72, 85, 93, 96, 103, 107, 114, 118, 123, 128, 130, 144, 149, 168, 171, 174, 181, 194, 200, 204, 215, 234, 236, 245, 258, 272, 280, 289, 291, 298, 317, 324, 326, 338, 344, 347, 352, 363, 370, 374, 381, 400, 413, 422, 426, 437, 437, 461, 482, 490, 496, 517, 523, 545, 553, 560, 608, 618, 628, 697, 730, 850], "ζ = 1/4*": [34, 39, 61, 70, 74, 87, 94, 97, 103, 111, 115, 117, 125, 132, 135, 149, 160, 164, 167, 176, 185, 194, 200, 202, 218, 224, 233, 249, 253, 266, 287, 291, 295, 303, 308, 324, 330, 330, 342, 345, 352, 364, 367, 375, 383, 394, 411, 417, 430, 432, 444, 458, 485, 492, 494, 516, 524, 543, 559, 562, 604, 622, 633, 678, 765, 843], "ζ = 1/2": [60, 62, 65, 66, 79, 89, 96, 96, 107, 109, 113, 115, 126, 138, 144, 148, 158, 165, 178, 189, 191, 193, 198, 200, 210, 220, 230, 246, 262, 274, 277, 292, 296, 303, 308, 321, 328, 329, 343, 348, 350, 355, 370, 374, 387, 390, 404, 416, 428, 433, 448, 454, 487, 492, 495, 512, 530, 538, 564, 565, 602, 617, 653, 656, 814, 815]}}, "density_of_states": {"bin_width_cm-1": 50, "percent_of_modes": [1, 11, 13, 9, 8, 8, 10, 9, 8, 4, 6, 5, 3, 2, 1, 1, 2, 0]}, "mean_frequency_cm-1": 315, "mean_frequency_by_element_cm-1": {"Gd": 134, "Nb": 240, "O": 403}, "debye_temperature_of_the_mean_frequency_K": 604, "widest_gap_cm-1": 13, "branch_groups": [{"branches": 64, "range_cm-1": [0, 712], "kinetic_energy_percent": {"O": 63, "Gd": 28}}, {"branches": 2, "range_cm-1": [725, 850], "kinetic_energy_percent": {"O": 98}}], "zero_point_energy_meV_per_atom": 58.5, "vibrational_free_energy_meV_per_atom": {"50 K": 58, "100 K": 56, "200 K": 45, "298 K": 26, "600 K": -71, "1000 K": -256}, "vibrational_entropy_J_per_K_mol_atoms": {"50 K": 1.9, "100 K": 6.3, "200 K": 15.2, "298 K": 22.5, "600 K": 37.9, "1000 K": 50.2}, "isochoric_heat_capacity_J_per_K_mol_atoms": {"50 K": 3.9, "100 K": 9.3, "200 K": 16.5, "298 K": 20.1, "600 K": 23.5, "1000 K": 24.4}, "isochoric_specific_heat_at_298_K_J_per_g_K": 0.326, "mean_on_site_force_constant_N_per_m": {"Gd": 214, "Nb": 416, "O": 179}, "rms_displacement_along_one_axis_at_298_K_Å": {"Gd": 0.069, "Nb": 0.065, "O": 0.088}, "rms_displacement_along_one_axis_at_0_K_Å": {"Gd": 0.031, "Nb": 0.033, "O": 0.058}, "rms_displacement_by_axis_at_298_K_Å": {"Gd": {"a": 0.066, "b": 0.069, "c": 0.072}, "Nb": {"a": 0.057, "b": 0.064, "c": 0.071}, "O": {"a": 0.079, "b": 0.093, "c": 0.088}}}, "structure": {"cell": {"a": 6.41, "b": 6.522, "c": 7.625, "alpha": 73.17, "beta": 89.82, "gamma": 82.61}, "sites": [["Gd", "2i", 0.2613, 0.4645, 0.383], ["Gd", "2i", 0.2609, 0.4597, 0.8898], ["Gd", "2i", 0.4537, 0.9931, 0.7502], ["Nb", "1a", 0, 0, 0], ["Nb", "1b", 0, 0, 0.5], ["O", "2i", 0.0767, 0.6727, 0.1015], ["O", "2i", 0.0788, 0.6796, 0.5567], ["O", "2i", 0.0811, 0.9644, 0.7598], ["O", "2i", 0.2879, 0.0689, 0.0158], ["O", "2i", 0.2889, 0.0699, 0.4504], ["O", "2i", 0.4421, 0.3496, 0.6645], ["O", "2i", 0.4575, 0.3623, 0.1587]], "relaxed_in": "r²SCAN", "starting_structure": "a calculated one from the Alexandria database"}, "ground_state": {"method": "r²SCAN", "program": "dft", "energy_above_hull_meV_per_atom": 0, "magnetic_order": "ferrimagnetic", "kind_of_order_is_decided_in_this_method": false}, "notes_on_the_results": {"notes": ["The optical frequencies at Γ are without the shift of the longitudinal modes, which takes none above the highest.", "The zone's boundary is listed only where a wave doubles the cell. The softest mode there has 50% of its kinetic energy on Gd and 45% on O. O moves furthest.", "The remaining notes are on the crystal's structure and ground state.", "The magnetic order is undecided, since the lowest states are too close to rank with confidence. Its opposed Gd moments are equal, as in an antiferromagnet, and it counts as ferrimagnetic only because no symmetry relates their sites.", "The gap depends on the order: in r²SCAN and on the same k-points, another state, with a net moment of 7.0 μB per formula unit, has a gap that is 0.06 eV narrower."]}, "run_times": {"this_property": ["r²SCAN single point, 595 runs (spin-polarised): from 23 s (22 atoms, 64 k-points) to 2.8 min (44 atoms, 32 k-points) on 16 vCPUs, summing to 13 h.", "PBEsol single point (22 atoms, 36 k-points, spin-polarised): 42 s on 4 vCPUs (AMD EPYC).", "PBEsol single point (22 atoms, 144 k-points, spin-polarised): 38 s on 16 vCPUs (AMD EPYC).", "PBEsol relaxation (22 atoms, 36 k-points, spin-polarised, 6 steps): 33 s on 16 vCPUs (AMD EPYC).", "PBEsol single point with band energies, 2 runs (22 atoms, 144 k-points, spin-polarised): 61 s (bands at 38 k-points) and 1.7 min (bands at 146 k-points) on 16 vCPUs (AMD EPYC).", "PBEsol DFPT permittivity and Born charges with their ground state (22 atoms, 60 k-points, 144-point k-mesh for the field's response in a reduced basis, spin-polarised): 6.5 min on 16 vCPUs (AMD EPYC).", "phonopy, phonon spectrum and thermal properties from given force constants (22 atoms): 29 s on 4 vCPUs (Intel Xeon).", "phonopy, phonon density of states from given force constants (22 atoms): 11 s on 4 vCPUs (Intel Xeon).", "phonopy, phonon dispersion from given force constants (22 atoms): 2 s on 4 vCPUs (Intel Xeon).", "Together these used 209 vCPU-hours."]}}